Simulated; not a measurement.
{"formula": "Ni2RhI6", "space_group": "C2/m", "property": "relaxed structure and formation energy", "method": {"name": "r²SCAN+U+rVV10 (U = 2.4 eV on Ni)", "program": "our DFT code", "known_error": "On oxides and halides with a U in our tests, it missed measured formation enthalpies by 0.03 eV per atom and volumes by 2% on average. Its competing phases and elements may have used any of our builds. Put on one zero, their energies agreed within 0.13 meV per atom in nine of ten, but about one magnetic run in fifty ended in another state."}, "notes": ["DFT took every step of the relaxation. No distortion of lower symmetry was looked for, except any that an order of spins or orbitals brings, so the crystal may be unstable against one.", "The values with spin–orbit coupling rest on a further run, with no atom moved and the spins started along c. All the others leave it out. In our tests on six compounds, our DFT code and VASP differed by 0.01 eV per atom on average in the coupling's effect on the formation energy.", "The hull is built from a list of measured and predicted phases of these elements, in the same method. Most of those were relaxed by a learned potential and then loosely by DFT, which in a few left the potential's cell as it was.", "The energies of the metals with a U, and of O₂, F₂ and Cl₂, each have a shift that is fitted to measured formation enthalpies.", "A label such as I1 counts that element's sites, in the structure's order.", "The formation energy is relative to Ni's fitted energy, fcc Rh and solid I₂.", "Our list of phases has no other structure of this formula, so none was compared.", "The magnetic orders were compared without spin–orbit coupling, which is strong on Rh, and can change which is lowest.", "r²SCAN+U+rVV10 can choose the wrong magnetic order, or give one to a crystal that really has none."], "caution": "Some of these results are doubtful; see the notes after them.", "values": {"formation_energy_eV_per_atom": -0.242, "energy_above_hull_meV_per_atom": 58, "band_gap_eV": 0.0, "states_at_fermi_level_per_eV_per_atom": 0.17, "unenhanced_sommerfeld_coefficient_mJ_per_K2_per_mol_of_atoms": 0.41, "density_g_per_cm3": 6.09, "volume_Å3_per_atom": 29.74, "magnetic_order": "antiferromagnetic", "kind_of_order_is_decided_in_this_method": true, "net_moment_μB_per_formula_unit": 0.0, "formation_energy_with_spin_orbit_eV_per_atom": -0.226, "band_gap_with_spin_orbit_eV": 0.0, "states_at_fermi_level_with_spin_orbit_per_eV_per_atom": 0.18, "dimensions_of_bonding": 2, "is_polar": false, "nearest_neighbours_Å": {"Rh–I": 2.64, "Ni–I": 2.71}, "neighbours": {"Ni": "6 I at 2.71 to 2.79 Å [NiI₆ octahedron]", "Rh": "6 I (2 at 2.64 and 4 at 2.79 Å) [RhI₆ octahedron]", "I1": "1 Rh at 2.64 Å and 2 Ni at 2.79 Å", "I2": "3 Ni (1 at 2.73 and 2 at 2.77 Å)", "I3": "1 Ni at 2.71 Å and 2 Rh at 2.79 Å"}, "shortest_distances_of_other_pairs_Å": {"Ni–Ni": 3.92, "Ni–Rh": 3.95}, "lowest_mixture_of_other_formulas": [{"formula": "NiI2", "space_group": "R-3m", "share_of_atoms": 0.5, "formation_energy_eV_per_atom": -0.283, "structure_is_from": "the Materials Project"}, {"formula": "RhI3", "space_group": "C2/m", "share_of_atoms": 0.444, "formation_energy_eV_per_atom": -0.356, "structure_is_from": "the Materials Project"}, {"formula": "Ni", "share_of_atoms": 0.056}], "energy_above_that_mixture_meV_per_atom": 58}, "structure": {"cell": {"a": 17.149, "b": 4.008, "c": 8.046, "beta": 104.51}, "sites": [["Ni", "4i", 0.3343, 0, 0.6612], ["Rh", "2a", 0, 0, 0], ["I", "4i", 0.1592, 0, 0.0949], ["I", "4i", 0.1699, 0, 0.5789], ["I", "4i", 0.4976, 0, 0.7573]], "relaxed_in": "r²SCAN+U+rVV10 (U = 2.4 eV on Ni)", "before_relaxation": {"source": "a calculated one from the Alexandria database", "space_group": "C2/m", "cell": {"a": 17.817, "b": 3.973, "c": 8.427, "beta": 107.17}, "sites": [["Ni", "4i", 0.3308, 0, 0.6585], ["Rh", "2a", 0, 0, 0], ["I", "4i", 0.1584, 0, 0.1076], ["I", "4i", 0.1712, 0, 0.5639], ["I", "4i", 0.4961, 0, 0.7771]]}}, "notes_on_the_results": {"notes": ["The states at the Fermi level are averaged over about 0.1 eV. Its bands overlap so little that this average may be what gives it most of them, so they and the Sommerfeld coefficient are only rough.", "Through its 6 I, Ni shares edges with 4 Ni and 2 Rh. Through its 6 I, Rh shares edges with 4 Ni and 2 Rh.", "The strongest bonds, judged by their lengths, form layers, and the shortest contact between those is I–I at 4.11 Å.", "The lowest calculated mixture of competing phases rests on the fitted energy of Ni, with which that metal's compounds are usually off by 0.1 eV for each of its atoms, and seldom by over 0.3. Alloys and other metal-rich compounds of Ni are left out in r²SCAN+U+rVV10, and one of them might lower the mixture.", "Occupations of the d shells' natural orbitals, out of 1 for each spin, with U = 2.4 eV on Ni: Ni, majority 1.00 × 5 and minority 0.99 × 3, 0.27, 0.25.", "The electrons with a U may settle in several states, and this is the lowest that a search found in this cell.", "Any gap is under 0.05 eV, as the valence and conduction bands touch or nearly do. They are at most 0.03 eV apart.", "With spin–orbit coupling any gap is at most 0.03 eV.", "The crystal comes out as a metal with its U, which suits insulators: a U favours moments, and an order of charges or orbitals that would open a gap can be missed."]}, "run_times": {"relaxation_and_ground_state": ["The learned potential PET-OMat, first guess at the structure, which DFT may not use (9 atoms): 7 s on 4 vCPUs (AMD EPYC).", "Our DFT code, r²SCAN+U+rVV10 single point, 13 runs: from 12 s (9 atoms, 60 k-points, light settings) to 30 s (9 atoms, 60 k-points, spin-polarised, light settings) on 4 vCPUs (Intel Xeon), summing to 4.1 min.", "Our DFT code, r²SCAN+U+rVV10 single point, 27 runs (spin-polarised, light settings): from 10 s (9 atoms, 80 k-points) to 51 s (18 atoms, 40 k-points) on 16 vCPUs (Intel Xeon), summing to 9.4 min.", "Our DFT code, r²SCAN+U+rVV10 search for the lowest filling of the orbitals, 4 runs (spin-polarised, light settings): from 59 s (18 atoms, 5 k-points) to 84 s (9 atoms, 10 k-points) on 4 vCPUs (Intel Xeon), summing to 4.8 min.", "Our DFT code, r²SCAN+U+rVV10 relaxation, 16 runs (spin-polarised): from 20 s (9 atoms, 60 k-points, 5 steps) to 2.2 min (18 atoms, 216 k-points, 6 steps) on 16 vCPUs (Intel Xeon), summing to 17 min.", "Our DFT code, r²SCAN+U+rVV10 single point with band energies, 3 runs (18 atoms, 216 k-points, spin-polarised): from 88 s (bands at 20 k-points) to 2.9 min (bands at 132 k-points) on 16 vCPUs (Intel Xeon), summing to 6.0 min.", "Our DFT code, r²SCAN+U+rVV10 single point with density of states (18 atoms, 48 k-points, 384-point k-mesh for the density of states, spin-polarised): 2.0 min on 16 vCPUs (Intel Xeon).", "Our DFT code, r²SCAN+U+rVV10+SOC single point with density of states (18 atoms, 48 k-points, 384-point k-mesh for the density of states): 26 min on 16 vCPUs (Intel Xeon).", "Our DFT code, r²SCAN+U+rVV10+SOC single point with band energies (18 atoms, 48 k-points, bands at 11 k-points): 2.2 min on 16 vCPUs (Intel Xeon).", "Together these used 17 vCPU-hours."]}}